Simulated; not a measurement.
{"formula": "Mg8Pd2Au", "space_group": "Immm", "property": "orbital make-up of the electronic states", "method": {"name": "r²SCAN, with Löwdin's projections of the states", "program": "our DFT code", "known_error": "In our tests on 61 crystals, our DFT code and VASP agreed within 0.05 eV on a centre and 1 point on a share nine times in ten, but another choice of orbitals often changes a share by 10 to 60% of itself, and typically moves a centre by 0.1 eV, or by 0.3 for an early metal's d and 0.7 for a metal's p."}, "notes": ["Our DFT code projects the states on free atoms' orbitals, made orthogonal by Löwdin's method, and our own script averages over energy, so counts and shares are approximate.", "A shell's centre is the mean energy of the middle 80% of its filled states, over all its element's atoms, and its marks are the means around their 10% and 90% points. Its count includes its share of the bonds, so a formally empty shell has one too.", "Energies are from the Fermi level, and states are counted down to −12 eV. A shell may have gaps between its marks, so its centre is a mean and needn't be a level. Weight in a distant band can pull a mark far out, and the centre too.", "Densities of states are of both spins, and are converged to about 5%, except beside narrow peaks and in dips. Those at the Fermi level are averaged over about 0.1 eV, so beside a steep edge they take in its tail.", "These states are calculated without spin–orbit coupling, which would split Au 5d."], "caution": "Some of these results are doubtful; see the notes after them.", "values": {"filled_shells": {"Pd 4d": {"electrons_per_atom": 9.7, "centre_eV": -3.31, "lower_mark_eV": -3.9, "upper_mark_eV": -2.5}, "Au 5d": {"electrons_per_atom": 9.8, "centre_eV": -5.15, "lower_mark_eV": -5.6, "upper_mark_eV": -4.3}}, "states_at_the_fermi_level_per_eV_per_atom": 0.33, "mean_states_per_eV_per_atom_in_ranges_from_the_fermi_level": {"−1.5 to 0 eV": 0.34, "−0.3 to 0 eV": 0.31, "0 to 0.3 eV": 0.32, "0 to 1.5 eV": 0.28}, "shares_at_the_fermi_level_percent": {"Pd 4d": 5, "Au 5d": 1, "the rest": 94}, "states_at_the_fermi_level_per_eV_per_atom_of_its_element": {"Pd 4d": 0.092, "Au 5d": 0.046}}, "structure": {"cell": {"a": 4.45, "b": 7.346, "c": 12.616}, "sites": [["Mg", "4g", 0, 0.3098, 0], ["Mg", "4i", 0, 0, 0.1453], ["Mg", "8l", 0, 0.2176, 0.341], ["Pd", "4j", 0.5, 0, 0.3088], ["Au", "2b", 0, 0.5, 0.5]], "relaxed_in": "r²SCAN", "starting_structure": "a calculated one from the Alexandria database"}, "ground_state": {"method": "r²SCAN", "program": "our DFT code", "energy_above_hull_meV_per_atom": 32, "magnetic_order": "none"}, "notes_on_the_results": {"notes": ["Within 1.5 eV of the Fermi level the density of states, per eV and atom and averaged over about 0.1 eV, is highest (0.38) at −0.90 eV. Within 1.5 eV of the Fermi level it is lowest (0.19) at +1.30 eV.", "The rest of the states lies in shells that aren't named, such as most elements' outer s, or in no orbital, as between the atoms. At the Fermi level it is so large that the named shells are a poor description. Most metals' empty p shells aren't projected on, so their neighbours' counts and shares take in part of that weight."]}, "run_times": {"this_property": ["Our DFT code, r²SCAN single point with density of states (11 atoms, 9×9×9 k-mesh, 16×16×16 k-mesh for the density of states): 46 s on 16 vCPUs (AMD EPYC)."]}}